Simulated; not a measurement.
{"formula": "Ag9Si2O8(NO3)", "space_group": "P1", "property": "band gap under pressure", "method": {"name": "r²SCAN, from cells of slightly less and more volume with the shape and atoms relaxed, at 0 K", "program": "dft", "known_error": "In our tests of r²SCAN on nine mostly stiff crystals without moments, the gap's dE/d ln V was on average 1.0 eV from the measured one and its dE/dP 7 meV per GPa, though a soft crystal's error per GPa can be many times that."}, "notes": ["The remaining notes are on the crystal's structure and ground state.", "r²SCAN puts Cu's and Ag's filled d levels too high, so such a compound's gap is typically 0.8 to 1.5 eV too narrow, and can close."], "caution": "Some of these results are doubtful; see the notes after them.", "structure": {"cell": {"a": 5.811, "b": 6.733, "c": 8.61, "alpha": 104.43, "beta": 97.02, "gamma": 98.06}, "sites": [["Ag", "1a", 0, 0, 0], ["Ag", "1a", -0.0169, 0.4081, 0.9589], ["Ag", "1a", 0.1524, 0.7298, 0.6265], ["Ag", "1a", 0.252, 0.2239, 0.6318], ["Ag", "1a", 0.2696, 0.8986, 0.3513], ["Ag", "1a", 0.4895, 0.2116, 0.9783], ["Ag", "1a", 0.6951, 0.5005, 0.617], ["Ag", "1a", 0.7213, 0.1755, 0.3201], ["Ag", "1a", 0.8171, 0.6733, 0.3361], ["Si", "1a", 0.2498, 0.3836, 0.2987], ["Si", "1a", 0.7249, 0.0231, 0.6611], ["N", "1a", 0.4943, 0.7156, 0.9903], ["O", "1a", 0.0928, 0.528, 0.2179], ["O", "1a", 0.0981, 0.1461, 0.2607], ["O", "1a", 0.3696, 0.5942, 0.8638], ["O", "1a", 0.3178, 0.4844, 0.4958], ["O", "1a", 0.4805, 0.0311, 0.7378], ["O", "1a", 0.4091, 0.8575, 0.0767], ["O", "1a", 0.4948, 0.3786, 0.2224], ["O", "1a", 0.6576, 0.925, 0.4641], ["O", "1a", 0.7037, 0.6972, 1.0304], ["O", "1a", 0.8786, 0.8759, 0.7414], ["O", "1a", 0.8797, 0.2604, 0.7007]], "relaxed_in": "r²SCAN", "starting_structure": "a calculated one from the Materials Project"}, "values": {"gap_slope_with_pressure_meV_per_GPa": 16.1, "gap_slope_with_log_volume_eV": -1.09, "least_direct_gap_slope_with_log_volume_eV": -0.96, "hydrostatic_bulk_modulus_GPa": 67.6}, "ground_state": {"method": "r²SCAN", "program": "dft", "energy_above_hull_meV_per_atom": 8, "band_gap_eV": 0.6, "magnetic_order": "none"}, "notes_on_the_results": {"notes": ["With 2% less and more volume (steps of 0.02 in ln V), and the shape and atoms relaxed, the pressure changes by +1.40 and −1.31 GPa, which is a bulk modulus of 67.6 GPa. Each 1% of volume changes a by 0.10%, b by 0.53% and c by 0.59%, and the angles too.", "The r²SCAN gap changes by +21 meV when squeezed and by −23 meV when stretched, so dE/d ln V is −1.09 eV and dE/dP is 16.1 meV per GPa.", "The least direct gap changes by +20 meV when squeezed and by −18 meV when stretched, so its dE/d ln V is −0.96 eV and its dE/dP is 14.2 meV per GPa.", "A slope of under 1 eV in the volume is within the method's error, so even its sign is unsure.", "The remaining notes are on the crystal's structure and ground state.", "The crystal's relaxation moved far from the starting structure."]}, "run_times": {"this_property": ["r²SCAN relaxation in a fixed cell, 11 runs (23 atoms, 140 k-points): from 62 s (4 steps) to 2.4 min (5 steps) on 16 vCPUs, summing to 18 min.", "r²SCAN single point with band energies, 3 runs (23 atoms, 84 k-points, bands at 77 k-points): 34 to 40 s each on 16 vCPUs (Intel Xeon), summing to 1.8 min.", "Together these used 5.4 vCPU-hours."]}}